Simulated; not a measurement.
{"formula": "Nb2CoAu", "space_group": "P4/mmm", "property": "magnetic ground state among collinear orders", "method": {"name": "r²SCAN", "program": "dft", "known_error": "On metals of V to Ni other than oxides and halides in our tests, it told rightly whether a magnet has a net moment or is an antiferromagnet in 82 of 96, made strong magnets' net moments 14% too large on average, and gave moments to 13 of 22 that have no magnetic order. Its competing phases and elements may have used any of our builds. Put on one zero, their energies agreed within 0.13 meV per atom in nine of ten, but about one magnetic run in fifty ended in another state."}, "notes": ["The moments are spins alone, and a site's is that within a sphere whose radius is about 0.4 of its atom's shortest bond.", "The values with spin–orbit coupling rest on a further run, with no atom moved and the spins started along c. All the others leave it out.", "r²SCAN puts the magnetic metals Cr, Fe and Co too low in energy beside many of their compounds, so one that has been made can seem unstable, most of all where that element is among its competing phases.", "Plain r²SCAN's moments in the antiferromagnetic metals that we tested were about right where the measured ones are large, but 1 to 2 μB too high where those are about 2 μB or less. Plain r²SCAN also gives moments, small or large, to many metals that have no magnetic order."], "caution": "Some of these results are doubtful; see the notes after them.", "values": {"magnetic_order": "antiferromagnetic", "kind_of_order_is_decided_in_this_method": true, "net_moment_μB_per_formula_unit": 0.0, "site_moments_μB": {"Co": [1.53, -1.53]}, "with_spin_orbit": {"sizes_of_spin_moments_μB": {"Co": 1.53}}, "without_it_on_the_same_k_points": {"sizes_of_spin_moments_μB": {"Co": 1.53}}, "list_of_orders": [{"order": "the ground state's order (spins opposed in all of the Co–Co pairs at 2.80 Å and all at 8.06 Å)", "energy_meV_per_magnetic_atom": -154}, {"order": "spins opposed in all of the Co–Co pairs at 2.80 Å and none at 8.06 Å", "energy_meV_per_magnetic_atom": -149}, {"order": "spins opposed in half of the Co–Co pairs at 2.80 Å and all at 8.06 Å", "energy_meV_per_magnetic_atom": -105}, {"order": "parallel spins", "energy_meV_per_magnetic_atom": 0}]}, "structure": {"cell": {"a": 2.803, "c": 8.059}, "sites": [["Nb", "2g", 0, 0, 0.2206], ["Co", "1c", 0.5, 0.5, 0], ["Au", "1d", 0.5, 0.5, 0.5]], "relaxed_in": "r²SCAN", "starting_structure": "a calculated one from the Alexandria database"}, "ground_state": {"method": "r²SCAN", "program": "dft", "energy_above_hull_meV_per_atom": 27}, "notes_on_the_results": {"notes": ["By their coarse meshes of k-points, the list's energies can be several meV off.", "Spins are opposed in all of the Co–Co pairs at 2.80 Å and in none at 3.96 Å. The spins form alternating (111) layers, 1.9 Å apart.", "This is the lowest state found from 17 collinear starts. The list's distances and energies, per Co, are from rougher runs with fewer k-points, on one structure close to the final one. With the two compared states relaxed and with the full k-points, this state lies 136 meV per Co below parallel spins. The list leaves out further states, from +7.2 up."]}}